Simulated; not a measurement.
{"formula": "Ba3Zn5In2O11", "space_group": "F-43m", "property": "infrared spectrum", "method": {"name": "r²SCAN, from the harmonic vibrations at Γ and the Born charges", "program": "dft", "known_error": "In our tests of r²SCAN on 200 measured infrared and Raman lines of 41 crystals, half of the frequencies were within 1.6% and nine in ten within 7%, soft ones worst, but no intensity was compared with a measurement."}, "notes": ["Only a few kinds of bond are examined in naming a mode's motion, so it may also stretch others.", "The lines are at their harmonic, transverse frequencies. Stability away from Γ wasn't calculated. Intensities are areas, averaged over directions and for a mole of the formula as it's written. A relative one has the largest as 100, and is null where symmetry forbids the line. Only the main shares of the kinetic energy are given.", "The remaining notes are on the crystal's structure and ground state.", "The gap of an oxide of Zn, Cd, In or tetravalent Sn in r²SCAN is often half the real one."], "structure": {"cell": {"a": 13.357}, "sites": [["Ba", "24f", 0.2061, 0, 0], ["Zn", "16e", 0.4169, 0.4169, 0.4169], ["Zn", "24g", 0.0818, 0.25, 0.25], ["In", "16e", 0.6651, 0.6651, 0.6651], ["O", "4a", 0, 0, 0], ["O", "4b", 0.5, 0.5, 0.5], ["O", "16e", 0.1584, 0.1584, 0.1584], ["O", "16e", 0.8315, 0.8315, 0.8315], ["O", "48h", 0.1656, 0.1656, 0.5024]], "relaxed_in": "r²SCAN", "starting_structure": "a measured one from the Crystallography Open Database"}, "values": {"infrared_active_lines": 20, "strongest_line_cm-1": 346, "its_intensity_km_per_mol": 4323, "total_intensity_km_per_mol": 12012, "highest_polar_longitudinal_frequency_cm-1": 596, "lines": [{"frequency_cm-1": 37, "symmetry": "T1", "relative_intensity": null, "raman_active": false, "kinetic_energy": "Ba 72%, In 18%"}, {"frequency_cm-1": 61, "symmetry": "T1", "relative_intensity": null, "raman_active": false, "kinetic_energy": "Ba 78%, Zn 16%"}, {"frequency_cm-1": 82, "symmetry": "E", "relative_intensity": null, "raman_active": true, "kinetic_energy": "Ba 68%, Zn 23%"}, {"frequency_cm-1": 86, "symmetry": "T2", "relative_intensity": 6, "raman_active": true, "kinetic_energy": "Ba 54%, Zn 37%"}, {"frequency_cm-1": 96, "symmetry": "T2", "relative_intensity": 0, "raman_active": true, "kinetic_energy": "Ba 69%, Zn 26%"}, {"frequency_cm-1": 99, "symmetry": "T2", "relative_intensity": 2, "raman_active": true, "kinetic_energy": "In 32%, Zn 28%, Ba 27%"}, {"frequency_cm-1": 103, "symmetry": "E", "relative_intensity": null, "raman_active": true, "kinetic_energy": "Zn 56%, Ba 19%, In 16%"}, {"frequency_cm-1": 108, "symmetry": "T2", "relative_intensity": 4, "raman_active": true, "kinetic_energy": "Zn 45%, Ba 39%"}, {"frequency_cm-1": 111, "symmetry": "T1", "relative_intensity": null, "raman_active": false, "kinetic_energy": "Zn 53%, Ba 22%, O 16%"}, {"frequency_cm-1": 123, "symmetry": "T2", "relative_intensity": 1, "raman_active": true, "kinetic_energy": "Ba 57%, In 15%, Zn 15%"}, {"frequency_cm-1": 126, "symmetry": "T1", "relative_intensity": null, "raman_active": false, "kinetic_energy": "In 42%, Zn 33%, Ba 17%"}, {"frequency_cm-1": 135, "symmetry": "T1", "relative_intensity": null, "raman_active": false, "kinetic_energy": "Zn 75%"}, {"frequency_cm-1": 152, "symmetry": "T2", "relative_intensity": 4, "raman_active": true, "kinetic_energy": "Zn 46%, In 27%, O 25%"}, {"frequency_cm-1": 155, "symmetry": "E", "relative_intensity": null, "raman_active": true, "kinetic_energy": "Zn 47%, In 38%"}, {"frequency_cm-1": 155, "symmetry": "A1", "relative_intensity": null, "raman_active": true, "kinetic_energy": "Ba 95%"}, {"frequency_cm-1": 170, "symmetry": "T2", "relative_intensity": 7, "raman_active": true, "kinetic_energy": "Zn 48%, In 32%, O 16%"}, {"frequency_cm-1": 178, "symmetry": "A2", "relative_intensity": null, "raman_active": false, "kinetic_energy": "O 100%"}, {"frequency_cm-1": 194, "symmetry": "T1", "relative_intensity": null, "raman_active": false, "kinetic_energy": "O 73%, Zn 25%"}, {"frequency_cm-1": 197, "symmetry": "T2", "relative_intensity": 0, "raman_active": true, "kinetic_energy": "Zn 71%, O 15%"}, {"frequency_cm-1": 199, "symmetry": "A1", "relative_intensity": null, "raman_active": true, "kinetic_energy": "Zn 89%"}, {"frequency_cm-1": 206, "symmetry": "E", "relative_intensity": null, "raman_active": true, "kinetic_energy": "Zn 43%, In 36%, O 15%"}, {"frequency_cm-1": 219, "symmetry": "T1", "relative_intensity": null, "raman_active": false, "kinetic_energy": "O 76%, In 15%"}, {"frequency_cm-1": 231, "symmetry": "T1", "relative_intensity": null, "raman_active": false, "kinetic_energy": "Zn 57%, O 34%"}, {"frequency_cm-1": 232, "symmetry": "T2", "relative_intensity": 21, "raman_active": true, "kinetic_energy": "Zn 51%, O 23%, In 22%"}, {"frequency_cm-1": 237, "symmetry": "A1", "relative_intensity": null, "raman_active": true, "kinetic_energy": "In 84%"}, {"frequency_cm-1": 238, "symmetry": "T2", "relative_intensity": 48, "raman_active": true, "kinetic_energy": "O 82%"}, {"frequency_cm-1": 261, "symmetry": "A1", "relative_intensity": null, "raman_active": true, "kinetic_energy": "Zn 92%"}, {"frequency_cm-1": 270, "symmetry": "T2", "relative_intensity": 3, "raman_active": true, "kinetic_energy": "O 80%, Zn 19%"}, {"frequency_cm-1": 278, "symmetry": "E", "relative_intensity": null, "raman_active": true, "kinetic_energy": "O 86%"}, {"frequency_cm-1": 314, "symmetry": "T2", "relative_intensity": 0, "raman_active": true, "kinetic_energy": "O 71%, Zn 20%"}, {"frequency_cm-1": 333, "symmetry": "T1", "relative_intensity": null, "raman_active": false, "kinetic_energy": "O 96%"}, {"frequency_cm-1": 346, "symmetry": "T2", "relative_intensity": 100, "raman_active": true, "kinetic_energy": "O 75%"}, {"frequency_cm-1": 346, "symmetry": "A1", "relative_intensity": null, "raman_active": true, "kinetic_energy": "O 99%"}, {"frequency_cm-1": 355, "symmetry": "E", "relative_intensity": null, "raman_active": true, "kinetic_energy": "O 95%"}, {"frequency_cm-1": 403, "symmetry": "T2", "relative_intensity": 0, "raman_active": true, "kinetic_energy": "O 91%"}, {"frequency_cm-1": 416, "symmetry": "T1", "relative_intensity": null, "raman_active": false, "kinetic_energy": "O 91%", "motion": "stretches Zn–O"}, {"frequency_cm-1": 422, "symmetry": "T2", "relative_intensity": 44, "raman_active": true, "kinetic_energy": "O 92%", "motion": "stretches Zn–O"}, {"frequency_cm-1": 425, "symmetry": "E", "relative_intensity": null, "raman_active": true, "kinetic_energy": "O 92%", "motion": "stretches Zn–O"}, {"frequency_cm-1": 426, "symmetry": "A1", "relative_intensity": null, "raman_active": true, "kinetic_energy": "O 99%"}, {"frequency_cm-1": 481, "symmetry": "T1", "relative_intensity": null, "raman_active": false, "kinetic_energy": "O 90%", "motion": "stretches Zn–O"}, {"frequency_cm-1": 486, "symmetry": "T2", "relative_intensity": 30, "raman_active": true, "kinetic_energy": "O 87%", "motion": "stretches Zn–O"}, {"frequency_cm-1": 506, "symmetry": "T1", "relative_intensity": null, "raman_active": false, "kinetic_energy": "O 88%", "motion": "stretches Zn–O"}, {"frequency_cm-1": 514, "symmetry": "E", "relative_intensity": null, "raman_active": true, "kinetic_energy": "O 96%", "motion": "stretches Zn–O"}, {"frequency_cm-1": 540, "symmetry": "T2", "relative_intensity": 4, "raman_active": true, "kinetic_energy": "O 96%", "motion": "stretches Zn–O"}, {"frequency_cm-1": 560, "symmetry": "E", "relative_intensity": null, "raman_active": true, "kinetic_energy": "O 94%", "motion": "stretches Zn–O"}, {"frequency_cm-1": 566, "symmetry": "T2", "relative_intensity": 0, "raman_active": true, "kinetic_energy": "O 96%", "motion": "stretches Zn–O"}, {"frequency_cm-1": 570, "symmetry": "T2", "relative_intensity": 4, "raman_active": true, "kinetic_energy": "O 92%", "motion": "stretches Zn–O"}, {"frequency_cm-1": 591, "symmetry": "A1", "relative_intensity": null, "raman_active": true, "kinetic_energy": "O 95%", "motion": "stretches Zn–O"}, {"frequency_cm-1": 595, "symmetry": "T2", "relative_intensity": 0, "raman_active": true, "kinetic_energy": "O 96%", "motion": "stretches Zn–O"}, {"frequency_cm-1": 614, "symmetry": "A1", "relative_intensity": null, "raman_active": true, "kinetic_energy": "O 96%", "motion": "stretches Zn–O"}]}, "ground_state": {"method": "r²SCAN", "program": "dft", "energy_above_hull_meV_per_atom": 0, "magnetic_order": "none"}, "notes_on_the_results": {"notes": ["By symmetry, the optical modes are 8A1 + 9E, seen in Raman spectra alone; 20T2, seen in both Raman and infrared spectra; and A2 + 12T1, seen in neither.", "The Born charges, as means over directions and each element's atoms, are 2.73 for Ba, 1.99 for Zn, 3.21 for In and −2.23 for O. A line's dipole needn't follow from the mean Born charges, since their principal values run from −2.65 to −1.84 for O. A flat surface's strongest phonon polariton, at which the permittivity is −1, lies at 522 cm⁻¹, and most of its motion is that of lines of higher frequency than the one at 346 cm⁻¹."]}, "run_times": {"this_property": ["r²SCAN DFPT Γ-point phonons, permittivity and Born charges with their ground state (42 atoms, 3×3×3 k-mesh, further k-points of its own for the field's response): 3.5 min on 16 vCPUs (AMD EPYC)."]}}